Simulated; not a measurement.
{"formula": "FrFe(SeO4)2", "space_group": "R-3", "property": "relaxed structure and formation energy", "method": {"name": "r²SCAN+U (U = 2.5 eV on Fe)", "program": "dft", "known_error": "On oxides and halides with a U in our tests, it missed measured formation enthalpies by 0.03 eV per atom and volumes by 1% on average."}, "notes": ["DFT took every step of the relaxation. No distortion of lower symmetry was looked for, except any that an order of spins or orbitals brings, so the crystal may be unstable against one.", "The values with spin–orbit coupling rest on a further run, with no atom moved and the spins started along c. All the others leave it out.", "The hull is built from a list of measured and predicted phases of these elements, in the same method. Most of those were relaxed by a learned potential and then loosely by DFT, which in a few left the potential's cell as it was.", "The energies of the metals with a U, and of O₂, F₂ and Cl₂, each have a shift that is fitted to measured formation enthalpies.", "A label such as O1 counts that element's sites, in the structure's order.", "Rough estimates, from structures that learned potentials relaxed, put some other structures of this formula higher, and DFT didn't calculate them.", "Nearly all the compounds of Fr from which the hull is built are copies of like elements' compounds, so a missing competing phase is likelier than usual.", "Francium has no stable isotope, so this crystal is radioactive.", "Its gap is called direct or indirect in the zone of the magnetic cell, which is twice as large as the crystal's primitive cell and folds its bands.", "In our tests on oxides, the gap in r²SCAN with a U missed measured ones by 0.5 eV on average, and was about as often too wide as too narrow.", "r²SCAN+U can choose the wrong magnetic order, or give one to a crystal that really has none."], "caution": "Some of these results are doubtful; see the notes after them.", "values": {"formation_energy_eV_per_atom": -1.234, "energy_above_hull_meV_per_atom": 0, "band_gap_eV": 2.88, "gap_is_direct": false, "least_direct_gap_eV": 2.92, "density_g_per_cm3": 4.56, "volume_Å3_per_atom": 17.13, "magnetic_order": "antiferromagnetic", "kind_of_order_is_decided_in_this_method": false, "net_moment_μB_per_formula_unit": 0.0, "formation_energy_with_spin_orbit_eV_per_atom": -1.232, "band_gap_with_spin_orbit_eV": 2.85, "dimensions_of_bonding": 3, "is_polar": false, "nearest_neighbours_Å": {"Se–O": 1.62, "Fe–O": 2.01, "Fr–O": 3.2}, "neighbours": {"Fr": "6 O at 3.20 Å [6 more O at 3.94 Å]", "Fe": "6 O at 2.01 Å [FeO₆ octahedron]", "Se": "4 O (1 at 1.62 and 3 at 1.66 Å) [SeO₄ tetrahedron]", "O1": "1 Se at 1.62 Å and 3 Fr at 3.20 Å", "O2": "1 Se at 1.66 Å and 1 Fe at 2.01 Å (Se–O–Fe 135°)"}, "lowest_mixture_of_other_formulas": [{"formula": "Fe2(SeO4)3", "space_group": "P2_1/c", "share_of_atoms": 0.708, "formation_energy_eV_per_atom": -1.024, "structure_is_from": "the Materials Project"}, {"formula": "Fr2SeO4", "space_group": "Pnma", "share_of_atoms": 0.292, "formation_energy_eV_per_atom": -1.595, "structure_is_by_analogy": true}], "energy_above_that_mixture_meV_per_atom": -44}, "structure": {"cell": {"a": 5.056, "c": 27.849}, "sites": [["Fr", "3a", 0, 0, 0], ["Fe", "3b", 0, 0, 0.5], ["Se", "6c", 0, 0, 0.2281], ["O", "6c", 0, 0, 0.2863], ["O", "18f", 0.0076, 0.3751, 0.8757]], "relaxed_in": "r²SCAN+U (U = 2.5 eV on Fe)", "before_relaxation": {"source": "a guess, made by putting other elements into another crystal's structure, with its cell estimated from like compounds, by learned potentials and a fit to DFT's volumes", "space_group": "R-3", "cell": {"a": 5.045, "c": 27.448}, "sites": [["Fr", "3a", 0, 0, 0], ["Fe", "3b", 0, 0, 0.5], ["Se", "6c", 0, 0, 0.2293], ["O", "6c", 0, 0, 0.289], ["O", "18f", 0.0043, 0.3689, 0.8763]]}}, "notes_on_the_results": {"notes": ["The lowest orders that were compared lie within 1 meV per magnetic atom of each other, so in this method the crystal would order only below about 10 K, if at all, unless other pairs of spins couple more strongly.", "Through its 6 O, Fe shares corners with 6 Se. Through its 4 O, Se shares corners with 3 Fe. That count leaves out Fr.", "The formation energy is relative to bcc Fr (a calculated form, as the solid has never been made), Fe's fitted energy, trigonal Se and O₂'s fitted energy.", "The relaxed crystal is itself among the listed phases, one built by analogy with a form of CsFeSe₂O₈.", "The magnetic order is undecided, since the lowest states are too close to rank with confidence.", "The gap depends on the order: in r²SCAN+U and on the same k-points, another state, with a net moment of 5.0 μB per formula unit, has a gap that is 0.10 eV narrower.", "Occupations of the d shells' natural orbitals, out of 1 for each spin, with U = 2.5 eV on Fe: Fe, majority 0.99 × 5 and minority 0.23 × 2, 0.10, 0.08, 0.07."]}, "run_times": {"relaxation_and_ground_state": ["r²SCAN+U single point, 5 runs: from 14 s (12 atoms, 32 k-points, light settings) to 46 s (12 atoms, 49 k-points, spin-polarised) on 4 vCPUs (Intel Xeon), summing to 1.9 min.", "r²SCAN+U single point, 5 runs (spin-polarised): from 11 s (24 atoms, 16 k-points, light settings) to 59 s (24 atoms, 128 k-points) on 16 vCPUs, summing to 2.0 min.", "r²SCAN+U relaxation (12 atoms, 49 k-points, spin-polarised, 7 steps): 25 s on 16 vCPUs (AMD EPYC).", "r²SCAN+U single point with band energies, 3 runs (24 atoms, spin-polarised): from 23 s (16 k-points, bands at 14 k-points) to 2.5 min (128 k-points, bands at 68 k-points) on 16 vCPUs, summing to 3.9 min.", "r²SCAN+U+SOC single point with band energies (24 atoms, 16 k-points, bands at 14 k-points): 2.0 min on 16 vCPUs (AMD EPYC).", "Together these used 2.3 vCPU-hours."]}}